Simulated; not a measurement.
{"formula": "Ag3Te2S", "space_group": "Cmcm", "property": "plasma frequency and Fermi velocity", "method": {"name": "r²SCAN+rVV10", "program": "The DFT code and BoltzTraP2 26.3.1", "known_error": "In our tests on 28 metals, its plasma frequencies missed the measured ones by 13% in the median and were mostly too high, most of all in the magnets Fe and FeSn, at 1.7 and 2.6 times the measured."}, "notes": ["BoltzTraP2 interpolated the bands from 936 irreducible k-points. The sums over the Fermi surface are at 300 K, without spin–orbit coupling. The plasma frequency is Drude's, unscreened. All electrons are taken to have one mean free path λ, which isn't calculated. Correlations that make electrons heavier are left out."], "structure": {"cell": {"a": 4.19, "b": 7.95, "c": 19.044}, "sites": [["Ag", "4c", 0, 0.0645, 0.25], ["Ag", "8f", 0, 0.1536, 0.6261], ["Te", "8f", 0, 0.4781, 0.5706], ["S", "4c", 0, 0.7419, 0.25]], "relaxed_in": "r²SCAN+rVV10", "starting_structure": "a calculated one, made by putting other elements into a structure from the Materials Project or the Crystallography Open Database and relaxing it with the learned potential PET-OMat"}, "values": {"plasma_frequency_eV": 2.75, "rms_fermi_velocity_1e5_m_per_s": 5.16, "resistivity_times_mean_free_path_1e-16_ohm_m2": 34.8, "lowest_plasma_frequency_eV": 1.16, "highest_plasma_frequency_eV": 3.82, "resistivity_times_mean_free_path_along_best_axis_1e-16_ohm_m2": 18.5, "resistivity_times_mean_free_path_along_worst_axis_1e-16_ohm_m2": 201}, "ground_state": {"method": "r²SCAN+rVV10", "program": "dft", "energy_above_hull_meV_per_atom": 53, "magnetic_order": "none"}, "notes_on_the_results": {"notes": ["The plasma frequency is 3.82 eV along a, 2.59 along b and 1.16 along c, with a root mean square of 2.75. On their own k-mesh, these sums have 0.29 states per eV and atom at the Fermi level.", "The resistivity times λ is 18.5 × 10⁻¹⁶ Ω m² along a, 36.9 along b and 201 along c, with a harmonic mean of 34.8."]}, "run_times": {"this_property": ["r²SCAN+rVV10 single point with band energies, 8 runs (12 atoms, 160 k-points): from 9 s (bands at 68 k-points) to 32 s (bands at 320 k-points) on 16 vCPUs (AMD EPYC), summing to 3.4 min.", "BoltzTraP2, band interpolation and Boltzmann transport, 4 runs (12 atoms, 10 bands): from 3 s (376 irreducible k-points) to 8 s (936 irreducible k-points) on 4 vCPUs (AMD EPYC), summing to 20 s.", "Together these used 55 vCPU-minutes."]}}